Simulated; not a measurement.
{"material": "amorphous SiO₂/largely crystalline HfO₂ with an oxide layer of Sm", "family": "dipole layers between amorphous silica and largely crystalline hafnia", "design": {"dopant": "Sm", "codopant": null, "share": 50}, "added_cations_1e14_per_cm2": {"Sm": 7.26}, "method": "Learned potentials made this structure. NEP89 quenched the two films, and PET-MAD relaxed them, and then, with every mass set to 25 u, melted the middle of the stack at 5000 K, held it at 3200 K for 4.5 ps, cooled it to 1400 K in 9 ps and then to 100 K, and relaxed it. r²SCAN in our DFT code at 500 eV (PAW, Γ point, dipole correction) then relaxed it for up to 12 steps, towards 0.12 eV/Å. Atoms tagged 0 stayed where the potentials put them, and those tagged 2 moved as one body. The undoped stacks' and crystalline oxides' values were calculated beforehand in our DFT code, with the same PAW files. A threshold shift is the vacuum step of a blank, which is the same stack with a layer of HfO₂, less this stack's. The learned potential is poor for open 4f shells, so it melted Y in place of Sm, and only the DFT relaxation tells the two apart. There Sm is trivalent, with its 4f electrons held in the core, so their levels are left out of the gap.", "check_against_measurements": "This method missed its check: for six elements, differences between mean shifts were 0.32 V off, where 0.25 was allowed and predicting no change gives 0.44. That supports a large change's direction, and not its size. The other quantities are unchecked. No measured shift was compared for Sm.", "limits": "There is no silicon channel, gate metal or fixed charge, and the layer was put at the interface by hand. The potentials have no explicit long-range electrostatics. PET-MAD's energies favour large dipoles more than r²SCAN's do, so it probably exaggerates differences between layers. The slab's free faces can set its gap. The melt's height is fixed by an assumed volume for each oxide, which the added thickness mostly repeats.", "note": "This is one small glass. Its step scatters from glass to glass by 0.6 to 1.2 V, depending on the layer, so only the mean of many is a prediction. A state's shares are as our DFT code divides it among the atoms, and another division would give other shares.", "caution": "Some of these results are doubtful; see the notes after them.", "zero_of_the_shifts": "The blank only adds HfO₂ to HfO₂, which should shift nothing, yet its vacuum step lies 0.26 ± 0.05 V from that of the stack with no layer, for an unknown cause. So the zero of these shifts is unsure by about that much, and those from the blank were mostly more negative than the measured ones.", "threshold_shift_of_all_cells_V": {"mean": -0.612, "standard_error": 0.08, "cells": 127, "mean_from_the_stack_with_no_layer": -0.344}, "r2SCAN": {"vacuum_step_hafnia_less_silica_eV": -1.309, "slab_gap_eV": 4.148, "highest_filled_state_shares": {"O": 0.94, "Si": 0.02, "Hf": 0.01, "Sm": 0.03}, "lowest_empty_state_shares": {"O": 0.39, "Si": 0.0, "Hf": 0.6, "Sm": 0.01}, "threshold_shift_V": -0.235, "largest_force_left_eV_per_angstrom": 0.049, "dopants": {"Sm": {"effective_coordination_number": 5.78, "oxygen_bond_angstrom": 2.381, "share_of_its_oxygens_on_Si": 0.59, "share_of_its_oxygens_on_Hf": 0.65}}, "Si_O_Si_bridges": 38, "oxygens_on_one_Si": 21, "O_O_bonds": 0}, "structure_from_the_learned_potentials": {"cell_angstrom": [10.5, 10.5, 30.0], "elements": "O Si Si Si O O O Si O O O O O O O Si O O Si Si O O Si O O Si O O Si O Si O Si O Si O O O Si O O O O O Si Si O O O Si O O O O Si O O Si O O O O O Si O Si O Si Si Si O O O O O Hf O Hf O O Hf Hf Hf Hf Hf O O O Hf O O O O Hf O Hf O O O O O O O O O O O O O Hf O Hf Hf O Hf Hf O O O O Hf Hf O O O Hf O O Hf O Hf Hf Hf O O O Hf O O O O Hf O O Sm O O Sm O O Sm O O O Sm Sm O O Sm O Sm O Sm O", "tags": "11101010011010101100010010001110100001111110111101101010100001010011101011112111111121212122222122121222122212212221111121112221112222112212212111111111111111111111", "positions_angstrom": [[7.921, 6.734, 13.872], [5.993, 8.439, 10.504], [1.07, 10.05, 11.278], [6.634, 8.382, 7.751], [4.639, 2.775, 11.571], [3.826, 2.789, 9.066], [8.396, 0.115, 10.886], [9.465, 2.589, 8.518], [0.504, 2.255, 8.055], [0.67, 6.39, 11.144], [1.1, 8.699, 10.304], [0.215, 10.23, 8.012], [6.783, 8.927, 11.851], [9.564, 5.928, 6.331], [4.419, 7.541, 13.298], [0.152, 10.073, 6.376], [1.197, 4.617, 13.588], [6.479, 4.644, 11.845], [8.408, 1.641, 6.082], [4.251, 2.934, 7.526], [5.741, 6.997, 7.752], [5.623, 6.148, 14.947], [5.97, 5.375, 7.673], [7.142, 5.053, 6.61], [4.407, 8.514, 10.534], [5.689, 0.572, 6.344], [8.088, 7.968, 7.207], [10.138, 7.206, 8.641], [8.603, 1.666, 11.324], [3.703, 5.004, 13.256], [5.92, 5.383, 10.512], [8.391, 1.663, 7.716], [3.723, 3.583, 10.49], [6.766, 9.087, 9.193], [2.854, 0.858, 6.389], [1.548, 0.157, 5.717], [4.211, 0.313, 5.674], [1.186, 0.806, 10.252], [10.446, 7.499, 10.216], [9.169, 5.463, 19.113], [4.29, 5.141, 10.415], [9.362, 1.943, 12.69], [2.334, 3.749, 11.299], [4.683, 4.481, 7.226], [8.551, 9.326, 11.876], [6.069, 1.575, 14.742], [5.457, 0.434, 13.802], [9.29, 2.452, 10.093], [3.076, 2.492, 6.464], [6.076, 3.111, 12.226], [6.403, 6.868, 10.566], [6.43, 4.784, 9.109], [9.118, 7.929, 11.115], [9.149, 4.119, 8.122], [9.223, 5.046, 17.58], [2.651, 0.53, 8.0], [10.273, 9.889, 12.21], [9.586, 7.378, 7.108], [9.504, 0.503, 5.683], [8.792, 3.213, 5.683], [6.974, 1.133, 5.493], [2.635, 2.448, 13.617], [6.045, 9.573, 6.838], [4.126, 6.221, 14.277], [5.433, 1.809, 7.38], [8.686, 4.574, 6.628], [0.482, 8.428, 16.275], [1.406, 8.776, 14.96], [2.489, 3.892, 12.947], [1.196, 0.878, 8.633], [6.115, 3.042, 13.876], [10.424, 8.464, 6.211], [8.829, 10.128, 16.61], [2.438, 9.871, 12.135], [3.489, 6.247, 19.346], [10.256, 6.664, 20.252], [10.238, 1.222, 22.692], [6.784, 1.267, 20.255], [1.4, 1.847, 20.852], [1.012, 5.032, 20.402], [3.198, 1.306, 20.086], [3.952, 2.955, 17.262], [10.029, 0.831, 20.484], [6.93, 8.608, 20.316], [6.738, 5.001, 24.08], [7.067, 2.14, 11.485], [4.989, 8.953, 24.445], [3.784, 8.581, 18.162], [4.989, 7.585, 22.974], [8.337, 3.733, 17.151], [3.233, 3.751, 22.495], [6.737, 6.469, 22.686], [10.241, 3.751, 22.498], [10.237, 5.0, 24.083], [3.235, 1.222, 22.689], [6.514, 8.129, 13.968], [4.984, 3.704, 24.445], [1.49, 8.95, 24.446], [5.14, 7.71, 20.866], [10.236, 6.47, 22.69], [2.28, 9.987, 19.848], [1.489, 3.703, 24.457], [1.486, 0.893, 24.507], [8.487, 0.896, 24.506], [5.561, 10.165, 19.838], [8.484, 6.148, 24.504], [6.744, 3.749, 22.497], [4.988, 0.894, 24.499], [10.217, 2.048, 15.821], [4.988, 2.335, 22.974], [6.745, 8.998, 22.491], [9.028, 8.276, 17.302], [1.487, 7.585, 22.972], [1.486, 6.146, 24.504], [8.488, 7.587, 22.972], [2.842, 4.768, 20.469], [1.044, 10.318, 14.518], [5.106, 4.522, 17.237], [2.878, 9.256, 15.6], [10.153, 1.067, 18.568], [10.237, 10.247, 24.078], [0.617, 3.768, 15.44], [3.534, 0.957, 18.08], [4.978, 2.062, 20.844], [3.239, 6.471, 22.69], [6.74, 10.25, 24.076], [10.24, 8.999, 22.49], [8.211, 10.233, 20.462], [8.722, 1.614, 17.166], [8.483, 7.441, 20.902], [1.487, 2.338, 22.981], [8.489, 2.339, 22.979], [3.236, 10.246, 24.076], [8.492, 3.705, 24.456], [0.236, 4.827, 17.06], [8.609, 2.178, 20.803], [3.236, 4.999, 24.081], [6.741, 1.221, 22.687], [8.52, 6.32, 16.733], [4.989, 6.147, 24.507], [8.491, 8.953, 24.448], [3.327, 8.206, 20.154], [3.237, 8.998, 22.49], [6.964, 1.366, 18.287], [4.538, 6.601, 17.149], [7.566, 1.509, 15.343], [1.566, 7.545, 20.878], [1.915, 9.765, 17.629], [3.168, 6.381, 15.549], [3.177, 3.249, 19.235], [5.575, 10.085, 17.47], [7.195, 8.441, 18.34], [10.273, 8.144, 18.817], [1.256, 7.69, 13.754], [9.53, 0.531, 14.261], [10.087, 6.242, 13.195], [6.078, 8.71, 15.804], [2.441, 3.342, 16.209], [3.212, 0.433, 13.922], [9.44, 4.636, 14.546], [7.447, 4.903, 15.175], [8.3, 9.327, 13.541], [2.829, 7.674, 11.689], [5.022, 1.636, 16.014]]}, "structure_after_r2SCAN": {"cell_angstrom": [10.5, 10.5, 30.0], "elements": "O Si Si Si O O O Si O O O O O O O Si O O Si Si O O Si O O Si O O Si O Si O Si O Si O O O Si O O O O O Si Si O O O Si O O O O Si O O Si O O O O O Si O Si O Si Si Si O O O O O Hf O Hf O O Hf Hf Hf Hf Hf O O O Hf O O O O Hf O Hf O O O O O O O O O O O O O Hf O Hf Hf O Hf Hf O O O O Hf Hf O O O Hf O O Hf O Hf Hf Hf O O O Hf O O O O Hf O O Sm O O Sm O O Sm O O O Sm Sm O O Sm O Sm O Sm O", "tags": "11101010011010101100010010001110100001111110111101101010100001010011101011112111111121212122222122121222122212212221111121112221112222112212212111111111111111111111", "positions_angstrom": [[8.018, 6.645, 13.894], [6.064, 8.441, 10.528], [1.172, 10.024, 11.246], [6.634, 8.382, 7.751], [4.667, 2.758, 11.556], [3.826, 2.789, 9.066], [8.515, 0.059, 10.865], [9.465, 2.589, 8.518], [0.504, 2.255, 8.055], [0.737, 6.348, 11.078], [1.144, 8.683, 10.266], [0.215, 10.23, 8.012], [6.888, 8.92, 11.859], [9.564, 5.928, 6.331], [4.551, 7.597, 13.301], [0.152, 10.073, 6.376], [1.332, 4.631, 13.595], [6.548, 4.575, 11.794], [8.408, 1.641, 6.082], [4.251, 2.934, 7.526], [5.741, 6.997, 7.752], [5.753, 6.077, 14.786], [5.97, 5.375, 7.673], [7.142, 5.053, 6.61], [4.49, 8.536, 10.527], [5.689, 0.572, 6.344], [8.088, 7.968, 7.207], [10.138, 7.206, 8.641], [8.616, 1.621, 11.286], [3.765, 5.093, 13.12], [5.957, 5.376, 10.519], [8.391, 1.663, 7.716], [3.752, 3.58, 10.479], [6.766, 9.087, 9.193], [2.854, 0.858, 6.389], [1.548, 0.157, 5.717], [4.211, 0.313, 5.674], [1.205, 0.805, 10.245], [10.5, 7.479, 10.197], [9.572, 5.608, 19.117], [4.322, 5.144, 10.419], [9.29, 1.945, 12.684], [2.367, 3.737, 11.287], [4.683, 4.481, 7.226], [8.654, 9.288, 11.881], [6.338, 1.558, 14.755], [5.864, 0.262, 13.938], [9.315, 2.448, 10.092], [3.076, 2.492, 6.464], [6.146, 3.043, 12.149], [6.45, 6.856, 10.618], [6.43, 4.784, 9.109], [9.191, 7.9, 11.111], [9.149, 4.119, 8.122], [9.56, 5.139, 17.593], [2.651, 0.53, 8.0], [10.391, 9.864, 12.21], [9.586, 7.378, 7.108], [9.504, 0.503, 5.683], [8.792, 3.213, 5.683], [6.974, 1.133, 5.493], [2.792, 2.495, 13.632], [6.045, 9.573, 6.838], [4.244, 6.232, 14.208], [5.433, 1.809, 7.38], [8.686, 4.574, 6.628], [0.602, 8.448, 16.136], [1.65, 8.776, 14.922], [2.593, 3.91, 12.919], [1.196, 0.878, 8.633], [6.229, 2.931, 13.785], [10.424, 8.464, 6.211], [8.992, 10.18, 16.62], [2.566, 9.877, 12.04], [3.925, 6.35, 19.332], [10.707, 6.774, 20.216], [10.704, 1.287, 22.67], [7.219, 1.343, 20.275], [1.826, 1.959, 20.83], [1.45, 5.132, 20.353], [3.629, 1.417, 20.087], [4.281, 3.03, 17.234], [10.478, 0.875, 20.484], [7.362, 8.678, 20.317], [7.204, 5.066, 24.059], [7.049, 2.034, 11.347], [5.455, 9.018, 24.423], [4.127, 8.715, 18.177], [5.455, 7.65, 22.953], [8.729, 3.759, 17.3], [3.7, 3.815, 22.473], [7.204, 6.534, 22.664], [10.707, 3.815, 22.476], [10.703, 5.064, 24.062], [3.702, 1.286, 22.668], [6.648, 8.056, 13.976], [5.451, 3.769, 24.424], [1.956, 9.014, 24.425], [5.59, 7.762, 20.858], [10.703, 6.534, 22.669], [2.687, 10.098, 19.924], [1.956, 3.768, 24.436], [1.953, 0.957, 24.486], [8.954, 0.961, 24.484], [5.972, 10.234, 19.891], [8.95, 6.212, 24.482], [7.211, 3.813, 22.476], [5.455, 0.959, 24.478], [10.535, 2.067, 15.851], [5.454, 2.4, 22.952], [7.211, 9.063, 22.47], [9.337, 8.303, 17.296], [1.953, 7.649, 22.95], [1.953, 6.211, 24.483], [8.954, 7.651, 22.951], [3.278, 4.894, 20.463], [1.33, 10.332, 14.477], [5.554, 4.512, 17.034], [3.096, 9.193, 15.625], [10.606, 1.003, 18.534], [10.704, 10.311, 24.056], [0.883, 3.824, 15.474], [3.876, 1.064, 18.099], [5.43, 2.156, 20.839], [3.706, 6.535, 22.668], [7.206, 10.315, 24.055], [10.706, 9.064, 22.469], [8.658, 10.299, 20.448], [9.092, 1.66, 17.224], [8.944, 7.542, 20.889], [1.953, 2.402, 22.959], [8.956, 2.404, 22.957], [3.703, 10.311, 24.055], [8.959, 3.769, 24.434], [0.566, 4.984, 17.033], [9.073, 2.233, 20.773], [3.703, 5.064, 24.06], [7.207, 1.286, 22.665], [8.771, 6.366, 16.77], [5.456, 6.211, 24.486], [8.957, 9.018, 24.426], [3.784, 8.32, 20.143], [3.703, 9.063, 22.468], [7.335, 1.465, 18.322], [4.858, 6.721, 17.041], [7.803, 1.724, 15.424], [2.024, 7.627, 20.851], [2.089, 9.867, 17.678], [3.326, 6.352, 15.508], [3.652, 3.378, 19.238], [5.915, 10.147, 17.461], [7.561, 8.498, 18.356], [10.711, 8.265, 18.748], [1.502, 7.71, 13.701], [9.72, 0.503, 14.267], [10.171, 6.271, 13.232], [6.24, 8.487, 15.878], [2.732, 3.421, 16.25], [3.487, 0.415, 13.825], [9.636, 4.607, 14.673], [7.544, 4.725, 15.298], [8.46, 9.218, 13.546], [2.907, 7.526, 11.635], [5.24, 1.653, 15.968]]}, "notes_on_the_results": {"known_limit": "Where our DFT code holds a lanthanide's 4f shell in the core, it uses pslibrary's PAW files with an added f projector. That projector was set by agreement with VASP, so a repeat in VASP isn't wholly independent. "}, "run_times": ["melt and quench of 2 cells with the learned potential PET-MAD, 64 runs (164 atoms): 2,172 to 5,386 s each on 4 vCPUs (AMD EPYC, Intel Xeon).", "r²SCAN relaxation in our DFT code, 128 runs (164 atoms): 154 to 1,190 s each on 16 vCPUs (AMD EPYC, Intel Xeon).", "HSE06 single point in our DFT code, 4 runs (164 atoms): 457 to 624 s each on 16 vCPUs (AMD EPYC)."]}